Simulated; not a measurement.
{"formula": "Sb2Se3", "space_group": "Pnma", "property": "a dopant's or impurity's charge states, levels and formation energy", "of": {"defect": "interstitial Pt"}, "series": ["Guests between the atoms in Sb2Se3 (Pnma)", "Pt between the atoms in different crystals"], "results": {"r²SCAN+rVV10": {"method": {"name": "r²SCAN+rVV10 supercell at one k-point, searched from several starting structures in PBEsol, corrected for its size, and set against HSE06's band edges, with the energies of the states that are stable or nearly so from a larger supercell of 120 atoms at four k-points", "program": "VASP 6.6.1 for the supercells and the alignment of the band edges, and our DFT code for the host's permittivities, gap in HSE06 and competing phases, with our own scripts for the search, the relaxations and the size correction", "known_error": "As it's run here, against 10 measured levels of interstitials (all in Si or Ge), this method was 0.08 eV off on average, or 7% of the gap (18% at worst), where guessing mid-gap is 27% off. Any that it didn't find in the gap (2) count as at its edge. That passed our mark. As it's run here, against 33 measured levels of 4d and 5d metals on a site (21 in Si or Ge), this method was 0.18 eV off on average, or 14% of the gap (35% at worst), and mostly too high, where guessing mid-gap is 26% off. Any that it didn't find in the gap (5) count as at its edge. That passed our mark. The tests of the method as it's run here weren't blind: the calculation, and our rules for which values count, were refined after results on those cases had been seen, though nothing was fitted to them. Formation energies were checked only for 8 interstitial 3d metals in Si, and were 0.43 eV (16%) from measured ones on average, and mostly too low.", "formation_energies": "They are VASP's, all raised by 0.02 eV, which is our DFT code's difference from it on single points at a charge of 0, each with its own elements. That is because VASP's PAW files here are lighter."}, "values": {"host_band_gap_in_HSE06_eV": 1.41, "stable_charges": null, "transition_levels": [{"charges": "+4/+2", "above_valence_band_eV": 0.56, "below_conduction_band_eV": 0.85}, {"charges": "+2/0", "above_valence_band_eV": 0.57, "below_conduction_band_eV": 0.84}, {"charges": "0/-2", "above_valence_band_eV": 0.86, "below_conduction_band_eV": 0.55}, {"charges": "-2/-4", "above_valence_band_eV": null, "below_conduction_band_eV": null}], "formation_energy_with_fermi_level_at_valence_band_top_eV": {"+4": -0.74, "+3": -0.12, "+2": 0.38, "+1": 1.13, "0": 1.52, "-1": 2.68, "-2": 3.25, "-3": 5.34, "-4": null}, "formation_energy_with_fermi_level_in_mid_gap_eV": 1.52, "growth_for_these_energies": {"favours_the_defect": "most", "chemical_potentials_from_elements_at_0_K_eV": {"Pt": -0.86}, "in_equilibrium_with": ["solid PtSe₂ from the Materials Project", "solid PtSb₂ from the Materials Project"]}, "capture_of_a_carrier": {"check_of_the_relaxation_energy": {"method": "r²SCAN+rVV10 in VASP, on its own structures, corrected for each cell's size", "in_the_first_supercell_at_one_k_point_eV": 0.81, "in_120_atoms_with_four_k_points_eV": 0.55, "note": "If the defect's level is nearly degenerate, those four can hide a real Jahn–Teller distortion, and that cell's value may itself be too low.", "doubt": "With the atoms held in the first supercell, that method's carrier may be mixed with its band, so that value isn't settled."}, "doubt": "In r²SCAN+rVV10 a larger supercell with four k-points makes the relaxation energy 32% lower. If the defect's level is nearly degenerate, those four can hide a real Jahn–Teller distortion, and that cell's value may itself be too low. Neither cell's value is known to be right. This capture's own is the first cell's, so it and the distance, Huang–Rhys factor, barrier and emission that go with it can't be trusted. The zero-phonon line doesn't depend on it.", "charge_before": 1, "captures": "hole", "zero_phonon_line_eV": 0.75, "relaxation_energy_eV": null, "mean_phonon_energy_meV": null, "huang_rhys_factor": null, "classical_barrier_to_nonradiative_capture_eV": null, "emission_peak_if_radiative_eV": null, "emission_width_at_300_K_eV": null}}, "bader_charges": {"method": "Bader's partition of r²SCAN+rVV10's density in our DFT code, on VASP's structures and spins, in units of e. They are usually much smaller than formal charges.", "by_the_cell's_charge": {"+4": {"guest": 0.04, "nearest_neighbours": [{"element": "Sb", "count": 1, "mean_charge": 1.12, "in_the_perfect_crystal": 1.0}, {"element": "Se", "count": 5, "mean_charge": -0.47, "in_the_perfect_crystal": -0.68}]}, "+2": {"guest": -0.11, "nearest_neighbours": [{"element": "Sb", "count": 1, "mean_charge": 1.06, "in_the_perfect_crystal": 1.01}, {"element": "Se", "count": 4, "mean_charge": -0.48, "in_the_perfect_crystal": -0.67}]}, "0": {"guest": -0.41, "nearest_neighbours": [{"element": "Sb", "count": 2, "mean_charge": 0.99, "in_the_perfect_crystal": 1.01}, {"element": "Se", "count": 2, "mean_charge": -0.53, "in_the_perfect_crystal": -0.68}]}, "−2": {"guest": -0.58, "nearest_neighbours": [{"element": "Sb", "count": 3, "mean_charge": 0.93, "in_the_perfect_crystal": 1.01}, {"element": "Se", "count": 3, "mean_charge": -0.6, "in_the_perfect_crystal": -0.66}]}, "−4": {"guest": -0.62, "nearest_neighbours": [{"element": "Sb", "count": 3, "mean_charge": 0.9, "in_the_perfect_crystal": 1.01}, {"element": "Se", "count": 3, "mean_charge": -0.62, "in_the_perfect_crystal": -0.66}]}}}, "second_code": {"method": "Our DFT code repeated the stable states in r²SCAN+rVV10 as single points on VASP's structures and spins, with its own PAW files and its own energies of the elements. It then searched each for a lower electronic state, with the spin free and the atoms held. The structures, the band edges, any change in a larger supercell and any hydrogen-like estimate are taken from the first calculation, so those aren't checked.", "levels_above_valence_band": {"(+4/+2)": {"VASP_eV": 0.56, "dft_eV": 0.58, "difference_as_percent_of_the_gap": 1.1}, "(+2/0)": {"VASP_eV": 0.57, "dft_eV": 0.58, "difference_as_percent_of_the_gap": 0.2}, "(0/−2)": {"VASP_eV": 0.86, "dft_eV": 0.88, "difference_as_percent_of_the_gap": 1.3}}, "formation_energy_from_the_elements_in_mid_gap": {"VASP_eV": 0.65, "dft_eV": 0.67, "difference_as_percent": 3.1}, "search_by_charge": {"+4": "It found no state more than 0.05 eV lower.", "+2": "It found no state more than 0.05 eV lower.", "0": "It found no state more than 0.05 eV lower.", "−2": "It found no state more than 0.05 eV lower.", "−4": "It found no state more than 0.05 eV lower."}}, "g0w0": {"method": "Our DFT code ran G₀W₀ from r²SCAN, without spin–orbit coupling, on the host's own cell, with a k-mesh of 4×2×2, and on the defect's closed shells, with the supercell's 60 sites and one k-point. A closed shell's quasiparticle gives the level with the atoms held, and our own code corrects that for the cell's size, taking its charge as a point. VASP's energy of the relaxation that follows is added where an electron leaves, and subtracted where one arrives. A level that takes several electrons at once is the mean of its steps. These levels weren't converged in the cell's size or checked against measurements, and a d or f level can depend strongly on the functional from which G₀W₀ starts.", "host's_gap_eV": 1.41, "levels": {"(+4/+2)": {"as_percent_of_its_gap": 35, "steps": [{"from_charge": 4, "to_charge": 3, "G₀W₀'s_level_with_the_atoms_held_eV": 1.0, "r²SCAN+rVV10's_relaxation_energy_eV": 0.22, "change_in_a_larger_supercell_eV": -0.16}, {"from_charge": 2, "to_charge": 3, "G₀W₀'s_level_with_the_atoms_held_eV": 0.01, "change_in_a_larger_supercell_eV": -0.09}]}, "(0/−2)": {"r²SCAN+rVV10's_level_as_percent_of_HSE06's_gap": 61, "G₀W₀'s_level_above_its_valence_band_eV": 0.85, "as_percent_of_its_gap": 61, "steps": [{"from_charge": 0, "to_charge": -1, "G₀W₀'s_level_with_the_atoms_held_eV": 1.51, "r²SCAN+rVV10's_relaxation_energy_eV": 0.25, "change_in_a_larger_supercell_eV": -0.09}, {"from_charge": -2, "to_charge": -1, "G₀W₀'s_level_with_the_atoms_held_eV": 0.36}]}}}}, "HSE06": {"method": {"name": "HSE06 supercell at one k-point, with the atoms relaxed from where r²SCAN+rVV10 left them after a search in PBEsol, and corrected for its size, with r²SCAN+rVV10's changes of energy in a larger supercell of 120 atoms at four k-points", "program": "Our DFT code, after the semilocal runs in VASP 6.6.1, with our own scripts for the search, the relaxations and the size correction", "known_error": "As it's run here, against 9 measured levels of interstitials (all in Si or Ge), this method was 0.13 eV off on average, or 12% of the gap (28% at worst), where guessing mid-gap is 26% off. Any that it didn't find in the gap (2) count as at its edge. That missed our pass mark, since it lacked over a fifth of the levels. It gave no value for 1 more. As it's run here, against 33 measured levels of 4d and 5d metals on a site (21 in Si or Ge), this method was 0.12 eV off on average, or 10% of the gap (32% at worst), and mostly too high, where guessing mid-gap is 26% off. Any that it didn't find in the gap (6) count as at its edge. That passed our mark. The tests of the method as it's run here weren't blind: the calculation, and our rules for which values count, were refined after results on those cases had been seen, though nothing was fitted to them."}, "values": {"host_band_gap_eV": 1.44, "stable_charges": null, "transition_levels": [{"charges": "+4/0", "above_valence_band_eV": 0.57, "below_conduction_band_eV": 0.88}, {"charges": "0/-2", "above_valence_band_eV": 1.02, "below_conduction_band_eV": 0.42}, {"charges": "-2/-4", "above_valence_band_eV": null, "below_conduction_band_eV": null}]}}, "DD-RSH-CAM": {"method": {"name": "DD-RSH-CAM supercell at one k-point, with the atoms relaxed from where r²SCAN+rVV10 left them after a search in PBEsol, and corrected for its size, with r²SCAN+rVV10's changes of energy in a larger supercell of 120 atoms at four k-points", "program": "Our DFT code, after the semilocal runs in VASP 6.6.1, with our own scripts for the search, the relaxations and the size correction", "known_error": "As it's run here, against 9 measured levels of interstitials (all in Si or Ge), this method was 0.23 eV off on average, or 20% of the gap (54% at worst), and mostly too high, where guessing mid-gap is 26% off. Any that it didn't find in the gap (2) count as at its edge. That missed our pass mark, since it lacked over a fifth of the levels. It gave no value for 1 more. As it's run here, against 31 measured levels of 4d and 5d metals on a site (21 in Si or Ge), this method was 0.17 eV off on average, or 13% of the gap (32% at worst), and mostly too high, where guessing mid-gap is 25% off. Any that it didn't find in the gap (6) count as at its edge. That passed our mark. It gave no value for 2 more. The tests of the method as it's run here weren't blind: the calculation, and our rules for which values count, were refined after results on those cases had been seen, though nothing was fitted to them."}, "values": {"host_band_gap_eV": 1.37, "stable_charges": null, "transition_levels": [{"charges": "+4/0", "below_conduction_band_eV": 0.88}, {"charges": "0/-2", "above_valence_band_eV": 1.0}, {"charges": "-2/-4", "above_valence_band_eV": null, "below_conduction_band_eV": null}]}}}, "formation_energy_from_the_elements_in_mid_gap": {"about": "The guest comes from its element at 0 K, and any atom that it replaces returns to its own, so no compound limits their chemical potentials. The Fermi level is in the middle of HSE06's gap, and each method has its own lowest charge there. The elements have r²SCAN's structures and magnetic orders in each method, but for weak moments and moves worth under 0.05 eV, and any change that r²SCAN found in a larger supercell is added in each. Unless it's noted otherwise, the r²SCAN and rev-vdW-DF2 values are VASP's, shifted by our DFT code's difference from it on single points in r²SCAN. The HSE06 value comes from the same code and supercells as its levels, with no dispersion forces. The rev-vdW-DF2 value comes from single points in VASP on r²SCAN's structures and spins, at each charge within 0.5 eV of the lowest in r²SCAN. HSE06's and rev-vdW-DF2's formation energies haven't been checked against measurements.", "r²SCAN+rVV10": {"program": "VASP, shifted towards our DFT code", "charge": 0, "energy_eV": 0.67}, "HSE06": {"no_value": "It isn't settled in this method."}, "rev-vdW-DF2": {"program": "VASP, shifted towards our DFT code", "charge": 0, "energy_eV": 0.79}, "agreement": {"on_the_sign": "they agree", "spread_eV": 0.12, "spread_as_percent_of_the_mean_size": 16}}, "explaining_quantities": {"about": "These are for the first supercell, and the charges that came out stable, except those whose energy is only an estimate. Each functional relaxes from the last one's structure, and stops once it's predicted to gain under 8 meV more (16 in r²SCAN, after its first step), so distances may be a few hundredths of an Å off its own minimum, or still the last one's. One k-point can split bonds that should be equal, by as much as 6% for a soft centre in a narrow gap, and so a splitting of that size doesn't show a real distortion. A guest's move off its site may be false too. Orbitals are Kohn–Sham ones at the supercell's one k-point, which misses the band edges, and count from that functional's own valence-band top with no correction for the cell's charge, so they aren't transition levels. The nearest atoms needn't all be bonded.", "host_band_edges_on_r²SCAN+rVV10's_structure_with_the_mean_potentials_aligned": {"r²SCAN+rVV10": {"valence_band_top_eV": 0.0, "conduction_band_bottom_eV": 1.09}, "HSE06": {"valence_band_top_eV": -0.21, "conduction_band_bottom_eV": 1.21}}, "host_static_permittivity_in_r²SCAN_principal_values": [12.8, 101.4, 108.6], "r²SCAN+rVV10": {"moments_and_shares": "within VASP's atomic spheres", "by_charge": {"+4": {"is_settled": false, "nearest_atoms_Å": {"Sb": [2.54], "Se": [2.56, 2.56, 2.57, 2.57, 2.58]}, "largest_move_of_a_host_atom_Å": 0.84, "the_cell's_moment_μB": 0, "highest_filled_orbital": {"eV": -0.07, "percent_on_the_guest": 2}, "lowest_empty_orbital": {"eV": 0.71, "percent_on_the_guest": 33}}, "+2": {"is_settled": false, "nearest_atoms_Å": {"Se": [2.46, 2.47, 2.5, 2.52], "Sb": [2.61]}, "largest_move_of_a_host_atom_Å": 1.52, "the_cell's_moment_μB": 0, "highest_filled_orbital": {"eV": 0.01, "percent_on_the_guest": 10}, "lowest_empty_orbital": {"eV": 1.1, "percent_on_the_guest": 24}}, "0": {"is_settled": false, "nearest_atoms_Å": {"Se": [2.42, 2.44], "Sb": [2.55, 2.65]}, "largest_move_of_a_host_atom_Å": 0.52, "the_cell's_moment_μB": 0, "highest_filled_orbital": {"eV": 0.08, "percent_on_the_guest": 16}, "lowest_empty_orbital": {"eV": 1.21, "percent_on_the_guest": 7}}, "-2": {"is_settled": false, "nearest_atoms_Å": {"Se": [2.53, 2.68, 2.72], "Sb": [2.6, 2.6, 2.72]}, "largest_move_of_a_host_atom_Å": 0.62, "the_cell's_moment_μB": 0, "highest_filled_orbital": {"eV": 0.28, "percent_on_the_guest": 14}, "lowest_empty_orbital": {"eV": 1.35, "percent_on_the_guest": 1}}, "-4": {"is_settled": false, "nearest_atoms_Å": {"Se": [2.53, 2.7, 2.8], "Sb": [2.57, 2.59, 2.68]}, "largest_move_of_a_host_atom_Å": 1.17, "the_cell's_moment_μB": 0, "highest_filled_orbital": {"eV": 0.25, "percent_on_the_guest": 13}, "lowest_empty_orbital": {"eV": 1.33, "percent_on_the_guest": 2}}}}, "HSE06": {"moments_and_shares": "Hirshfeld's and Voronoi's, in our DFT code", "by_charge": {"+4": {"is_settled": false, "nearest_atoms_Å": {"Se": [2.54, 2.55, 2.55, 2.55, 2.56], "Sb": [2.55]}, "largest_move_of_a_host_atom_Å": 0.85, "the_cell's_moment_μB": 0, "highest_filled_orbital": {"eV": -0.06, "percent_on_the_guest": 1}, "lowest_empty_orbital": {"eV": 1.2, "percent_on_the_guest": 20}}, "0": {"is_settled": false, "nearest_atoms_Å": {"Se": [2.4, 2.42], "Sb": [2.6, 2.62]}, "largest_move_of_a_host_atom_Å": 0.5, "the_cell's_moment_μB": 0, "highest_filled_orbital": {"eV": 0.11, "percent_on_the_guest": 8}, "lowest_empty_orbital": {"eV": 1.65, "percent_on_the_guest": 4}}, "-2": {"is_settled": false, "nearest_atoms_Å": {"Se": [2.53, 2.65, 2.7], "Sb": [2.59, 2.6, 2.72]}, "largest_move_of_a_host_atom_Å": 0.69, "the_cell's_moment_μB": 0, "highest_filled_orbital": {"percent_on_the_guest": 10}, "lowest_empty_orbital": {"eV": 1.75, "percent_on_the_guest": 1}}, "-4": {"is_settled": false, "nearest_atoms_Å": {"Se": [2.53, 2.72, 2.75], "Sb": [2.57, 2.59, 2.66]}, "largest_move_of_a_host_atom_Å": 1.19, "the_cell's_moment_μB": 0, "highest_filled_orbital": {"percent_on_the_guest": 9}, "lowest_empty_orbital": {"eV": 1.79, "percent_on_the_guest": 2}}}}, "DD-RSH-CAM": {"moments_and_shares": "Hirshfeld's and Voronoi's, in our DFT code", "by_charge": {"+4": {"is_settled": false, "nearest_atoms_Å": {"Se": [2.55, 2.55, 2.56, 2.56, 2.56], "Sb": [2.56]}, "largest_move_of_a_host_atom_Å": 0.84, "the_cell's_moment_μB": 0, "highest_filled_orbital": {"eV": -0.07, "percent_on_the_guest": 1}, "lowest_empty_orbital": {"eV": 1.11, "percent_on_the_guest": 19}}, "0": {"is_settled": false, "nearest_atoms_Å": {"Se": [2.4, 2.42], "Sb": [2.6, 2.63]}, "largest_move_of_a_host_atom_Å": 0.5, "the_cell's_moment_μB": 0, "highest_filled_orbital": {"eV": 0.08, "percent_on_the_guest": 7}, "lowest_empty_orbital": {"eV": 1.59, "percent_on_the_guest": 4}}, "-2": {"is_settled": false, "nearest_atoms_Å": {"Se": [2.54, 2.68, 2.72], "Sb": [2.6, 2.61, 2.73]}, "largest_move_of_a_host_atom_Å": 0.65, "the_cell's_moment_μB": 0, "highest_filled_orbital": {"percent_on_the_guest": 10}, "lowest_empty_orbital": {"eV": 1.68, "percent_on_the_guest": 1}}, "-4": {"is_settled": false, "nearest_atoms_Å": {"Se": [2.54, 2.72, 2.8], "Sb": [2.58, 2.59, 2.68]}, "largest_move_of_a_host_atom_Å": 1.19, "the_cell's_moment_μB": 0, "highest_filled_orbital": {"percent_on_the_guest": 9}, "lowest_empty_orbital": {"eV": 1.69, "percent_on_the_guest": 1}}}}}, "structure": {"host": {"relaxed_in": "r²SCAN+rVV10", "relaxed_by": "our DFT code", "cell": {"a": 12.011, "b": 3.989, "c": 11.609}, "sites": [["Sb", "4c", 0.0304, 0.25, 0.171], ["Sb", "4c", 0.3552, 0.25, 0.9615], ["Se", "4c", 0.0531, 0.25, 0.6286], ["Se", "4c", 0.2104, 0.25, 0.3061], ["Se", "4c", 0.3721, 0.25, 0.5542]], "starting_structure": "a measured one from the Crystallography Open Database"}, "defect_in_r²SCAN+rVV10": {"supercell_vectors_Å": [[0.0, 0.0, -11.609], [0.0, -11.966, 0.0], [-12.011, 0.0, 0.0]], "the_16_nearest_atoms_from_the_guest_by_charge_Å": {"+4, not settled": [["Sb", 0.68, -0.01, -2.44], ["Se", 1.64, -1.91, 0.48], ["Se", -1.04, 0.01, 2.34], ["Se", -1.84, 1.72, -0.5], ["Se", 1.65, 1.92, 0.47], ["Se", -1.85, -1.72, -0.51], ["Sb", -3.36, 0.02, 0.94], ["Sb", 2.85, 0.03, 2.7], ["Se", -0.13, -2.07, -3.7], ["Se", -0.13, 2.06, -3.71], ["Se", 3.16, 0.0, -2.87], ["Sb", 0.7, 4.02, -1.64], ["Sb", 0.69, -4.06, -1.64], ["Sb", 4.09, -1.93, -0.67], ["Sb", 4.11, 1.95, -0.65], ["Se", -0.86, -3.94, 2.43]], "+2, not settled": [["Se", -0.54, -2.33, 0.57], ["Se", -0.51, 2.34, 0.6], ["Se", -1.37, -0.02, -2.1], ["Se", 1.89, -0.04, 1.66], ["Sb", 2.07, 0.0, -1.59], ["Sb", -3.14, 0.1, 1.59], ["Sb", 1.09, 2.08, 3.17], ["Sb", 1.14, -2.15, 3.21], ["Sb", 0.88, -4.04, -0.8], ["Sb", 0.93, 4.06, -0.74], ["Se", 1.85, 2.06, -3.22], ["Se", 1.87, -2.09, -3.2], ["Sb", -0.67, 1.95, -3.95], ["Se", -2.35, -1.9, 3.4], ["Sb", -0.62, -2.04, -4.08], ["Se", -2.36, 2.09, 3.42]], "0, not settled": [["Se", 1.98, -1.21, 0.68], ["Se", -1.85, 1.39, -0.77], ["Sb", 0.24, 1.43, 2.1], ["Sb", -0.06, -1.0, -2.45], ["Se", -1.29, -2.84, -0.8], ["Sb", 0.48, -2.95, 1.81], ["Se", 1.5, 3.24, 0.61], ["Sb", -0.39, 3.16, -1.95], ["Se", -3.45, 1.17, 2.2], ["Sb", -4.17, -0.83, 0.36], ["Se", 3.55, -0.85, -2.32], ["Se", -0.61, -0.86, 4.24], ["Se", 2.52, 1.12, 3.41], ["Se", -2.42, -0.81, -3.59], ["Sb", 4.28, 1.14, -0.48], ["Se", 0.68, 1.16, -4.37]], "-2, not settled": [["Se", 1.04, 0.02, 2.3], ["Sb", 1.7, 1.79, -0.8], ["Sb", 1.69, -1.8, -0.83], ["Se", -1.72, -2.06, -0.01], ["Se", -1.72, 2.1, -0.01], ["Sb", -2.07, 0.03, -1.76], ["Se", 0.24, -2.02, -3.19], ["Se", 0.24, 2.1, -3.16], ["Se", 3.27, -0.01, -1.94], ["Se", -2.79, 0.06, 2.81], ["Sb", -0.07, -2.02, 3.9], ["Sb", -0.06, 2.1, 3.91], ["Se", 1.0, -3.91, 1.96], ["Se", 1.02, 3.97, 1.94], ["Sb", 3.63, -0.01, 2.83], ["Se", 4.09, -1.92, 1.07]], "-4, not settled": [["Se", 0.99, 0.02, 2.32], ["Sb", 1.7, 1.74, -0.83], ["Sb", 1.62, -1.86, -0.79], ["Sb", -2.07, -0.06, -1.71], ["Se", -1.92, 1.9, 0.09], ["Se", -1.77, -2.17, -0.01], ["Se", 0.28, 2.04, -3.14], ["Se", 3.27, -0.11, -1.9], ["Se", 0.24, -2.05, -3.19], ["Se", -2.71, -0.16, 2.96], ["Sb", -0.27, -1.98, 3.91], ["Sb", -0.07, 2.09, 3.92], ["Se", 1.01, 3.94, 1.95], ["Se", 0.93, -3.95, 1.98], ["Se", 4.01, -1.94, 1.11], ["Sb", 3.57, -0.07, 2.93]]}}}, "notes": {"on all the methods": ["Charges from +4 to −4 were calculated, in a supercell of 60 atoms whose images lie 11.6 Å apart. There, at one mean-value k-point, away from Γ, VASP relaxed 317 defect structures with PBEsol, and then, with r²SCAN+rVV10, the best at each charge that the defect held. A relaxation stops, often at its first step in the second functional, once it is predicted to gain under 4 meV more in the first or 8 meV in the second (16 after its first step), and that gain is counted. One that runs out of steps may have up to 50 meV left. The size correction (after Kumagai and Oba) uses a static permittivity of 13 to 109 by axis. Of the structures in PBEsol, 216 began from random places, at charges of +4, +3, +2, +1, 0, −1, −2, −3 and −4, and 68 of these came to no usable end. An earlier best structure at each such charge was also relaxed further in PBEsol, towards a tolerance of 0.2 meV. Where PBEsol left other forms near the best there, the lowest few were relaxed in r²SCAN+rVV10 too. Last, 17 in PBEsol began from the best structure of a nearby charge. That stage, with its finds carried to nearby charges, lowered the first supercell's own state by 0.08 eV at −1 and 0.13 eV at −4. Since the first supercell's size can decide between close structures, four more of them, at charges of +4, 0 and −4, were relaxed in r²SCAN+rVV10 in a larger one too. No clearly lower state came of that.", "Only its likeliest places and some random ones were calculated, so a lower one may have been missed.", "A guest that takes a host atom's site, and leaves that atom between the others, can count as this defect too, but the search often misses such forms. The values aren't compared with those of the two as separate defects, which may cost less.", "Only the nearest neighbours are listed, so longer bonds may be left out.", "Every value leaves out spin–orbit coupling, which in r²SCAN+rVV10 narrows the host's gap by 0.09 eV (8%). It is strong in the 5d shell of Pt, so any level or spin that involves that shell is less sure.", "The host was relaxed with its symmetry kept. On a coarser k-mesh that both codes took, VASP's gap with the supercell's PAW files differs from our DFT code's in HSE06 by −0.030 eV (−2.1%), and in DD-RSH-CAM by −0.054 eV (−4.0%). The conduction-band bottom is set by our DFT code's gap, so depths below it from VASP's cells would change by as much against VASP's own.", "DD-RSH-CAM's share of exact exchange comes from the electronic permittivity in r²SCAN, and wasn't made self-consistent. Fitted to the screening in the random-phase approximation on r²SCAN's bands, its inverse range is 1.19 Å⁻¹.", "The search can still miss a lower structure. In 91 settled defects of a random sample, twelve further random starting structures at each charge that they held lowered the least energy at some Fermi level by over 0.1 eV in 11, in r²SCAN's first supercell. The median of those falls was 0.4 eV (17% of the gap), and the largest 1.9 eV. Counting unstable charges too, 27 of 424 states fell by over 0.1 eV. This record's search had one more round than was tested there, and how often that still misses a structure wasn't measured.", "At a charge of −1 and −4, the search's last stage replaced its earlier state, for a gain of under 0.5 eV. That earlier state could still be the lower in a larger supercell or a hybrid.", "To scale any error here, 0.1 eV is 7.1% of this crystal's gap in HSE06. The tests and other runs of ours that the methods' notes cite mostly used earlier builds of the programs."], "on r²SCAN+rVV10": ["Aligned by the mean electrostatic potential, HSE06's valence-band top lies 0.21 eV below r²SCAN+rVV10's, and its conduction-band bottom 0.12 eV above r²SCAN+rVV10's, whose gap is 1.09 eV with the supercell's settings. Unless it is said below, a deep level stays put while those edges move, so its depth changes by that edge's shift.", "With r²SCAN+rVV10, VASP also relaxed the states that are stable or nearly so in a larger supercell, of 120 atoms whose images lie 16.7 Å apart, and corrected them likewise. That changed their energies by +0.45 eV at +4, +0.28 eV at +3, +0.19 eV at +2, 0.00 eV at +1, +0.05 eV at 0, −0.04 eV at −1, −0.04 eV at −2, +0.46 eV at −3 and +0.15 eV at −4. In that cell they and the perfect crystal were last relaxed with four k-points in place of one, which by itself changed their energies by up to 0.04 eV. The results include those changes, while the structures and the relaxation that follows a capture are the first cell's. Any other charge takes the change of the nearest one that was repeated. Counting from the valence-band top, the first cell alone gave (+4/0) at 0.67 eV; (0/−2) at 0.91 eV; (−2/−4) at 1.18 eV. Not all of that is settled. A still larger cell might move (+4/+2) by up to as much again, either way.", "The level (+4/+2) takes more than one electron at once, but there the charge +3 lies 0.06 eV higher, so near that a negative U isn't shown. The level (+2/0) takes more than one electron at once (negative U), and there the charge +1 lies 0.17 eV higher. The level (0/−2) takes more than one electron at once (negative U), and there the charge −1 lies 0.29 eV higher.", "At a charge of +4, it has 1 Sb at 2.54 Å and 5 Se at 2.57 Å, and one Sb atom has moved 0.8 Å away from it. At a charge of +2, it has 4 Se at 2.46 to 2.52 Å and 1 Sb at 2.61 Å, and one Sb atom has moved 1.5 Å away from it. At a charge of 0, it has 2 Se at 2.43 Å and 2 Sb at 2.55 to 2.65 Å. At a charge of −2, it has 3 Se at 2.53 to 2.72 Å and 3 Sb at 2.60 to 2.72 Å. At a charge of −4, it has 3 Se at 2.53 to 2.80 Å and 3 Sb at 2.57 to 2.68 Å, and 2 Sb atoms have moved 0.9 to 1.2 Å off their sites.", "From its element at 0 K, whatever else that would form, it costs 0.86 eV less.", "At a charge of +1 the defect can capture a hole from the valence-band top, which frees 0.75 eV. The atoms then rearrange, by 33.4 amu^½ Å in mass-weighted distance. An atom moves by 1.5 Å or more, even to the nearest copy of the final structure. Any error in HSE06's gap passes into these energies. This capture is at the level (+2/+1), 0.75 eV above the valence-band top and 0.67 eV below the conduction-band bottom. That isn't among the levels above, since the state at a charge of +1 misses being stable by 0.17 eV where it comes nearest. In that state, with one unpaired electron and 49% of the atoms' spin on two Se and one Pt, it has 2 Se at 2.40 Å and 2 Sb at 2.61 to 2.64 Å. With the atoms held, the captured hole's level lies near its band as the supercell's own run has that, which needn't be at the edge from which these energies count. So it may be mixed with that band's states, which would weaken the forces, and the relaxation energy, the phonons' energy, the Huang–Rhys factor, the barrier and any emission aren't settled. One pair of parabolas doesn't describe so long a move, so the phonons' energy, the Huang–Rhys factor and the barrier can't be trusted. This isn't the light of a transition within Pt's own d or f shells, which wasn't calculated. In our tests of an earlier version of this method in GaN, emission peaks were 0.15 to 0.9 eV too low, or 4 to 26% of its gap. In r²SCAN+rVV10 a larger supercell with four k-points makes the relaxation energy 32% lower. If the defect's level is nearly degenerate, those four can hide a real Jahn–Teller distortion, and that cell's value may itself be too low. Neither cell's value is known to be right. This capture's own is the first cell's, so it and the distance, Huang–Rhys factor, barrier and emission that go with it can't be trusted. The zero-phonon line doesn't depend on it.", "At a charge of +2 and −4 at least one starting structure didn't settle, or moved atoms too far out for this cell, and is left out. Where Pt has a partly filled d or f shell, its levels are less sure, since r²SCAN misplaces such a shell. At a charge of −4 the search's last stage found a form 0.4 eV lower in PBEsol. It isn't counted, since it moved atoms too far out for this cell, may have distorted the crystal as a whole, or didn't settle in r²SCAN+rVV10, so such a state isn't ruled out, and the energy and levels at that charge may be off by as much.", "At a charge of −4 a lower form was found that couldn't be counted, so its energy and levels aren't settled.", "These numbers aren't settled, and are only for information. The charges that came out stable are +4, +2, 0, −2 and −4. With the Fermi level at the valence-band top, the formation energy came out at 5.80 eV at a charge of −4. Counted from the valence-band top, the runs put the level (−2/−4) at 1.27 eV.", "With the Fermi level less than 0.19 eV above the valence-band top its energy is below zero, so it would form until it had pushed the Fermi level back.", "The chemical potentials rest on energies at 0 K in r²SCAN+rVV10, by our DFT code, of the elements, the host and any competing phases, each relaxed within its symmetry and searched for lower magnetic states in small cells. Those phases were picked from lists of known and predicted crystals by earlier calculations and learned potentials' estimates, so one may have been missed. Unmeasured cells that seem to be only the host with a little of the guest weren't counted.", "No charge more positive than +4 was calculated, though it may reach one, so a level may be missing, and the formation energy too high."], "on HSE06": ["Our DFT code then relaxed the perfect cell and nine of the defect's structures in HSE06, on the same lattice but without dispersion forces. The perfect cell's atoms moved by up to 0.03 Å, which gained 0.14 eV, and the defect's structures were given the same moves beforehand. The valence-band top and the gap of 1.44 eV are HSE06's by our DFT code for the crystal's own cell, whose atoms were relaxed likewise, but on a k-mesh and with its symmetry kept. That widened the gap by 0.03 eV.", "The study in r²SCAN has these doubts. At a charge of −4 a lower form was found that couldn't be counted, so its energy and levels aren't settled. The hybrid started only from its structures, so a level beside a charge of −4 isn't settled here either.", "At each structure's end our DFT code searched for a lower electronic state, with the net spin free. The atoms were held in that search, so it can miss a state that is lower only once they have moved. For the states that count it found none more than 0.03 eV lower.", "With r²SCAN+rVV10, VASP also relaxed the states that are stable or nearly so in a larger supercell, of 120 atoms whose images lie 16.7 Å apart, and corrected them likewise. That changed their energies by +0.45 eV at +4, +0.28 eV at +3, +0.19 eV at +2, 0.00 eV at +1, +0.05 eV at 0, −0.04 eV at −1, −0.04 eV at −2, +0.46 eV at −3 and +0.15 eV at −4. In that cell they and the perfect crystal were last relaxed with four k-points in place of one, which by itself changed their energies by up to 0.04 eV. HSE06 wasn't run in that cell, and its energies at those charges are given the same changes. A still larger cell might move a level by up to as much again, either way. Any other charge takes the change of the nearest one that was repeated.", "As the Fermi level rises through the gap, the defect's charge seems to go from +4 to 0, then −2, then −4. (+4/0) lies 0.57 eV above the valence-band top and 0.88 eV below the conduction-band bottom. It takes more than one electron at once (negative U), and there the charge +3 lies 0.05 eV higher, +2 lies 0.04 eV higher and +1 lies 0.27 eV higher. (0/−2) lies 1.02 eV above the valence-band top and 0.42 eV below the conduction-band bottom. It takes more than one electron at once (negative U), and there the charge −1 lies 0.46 eV higher. (−2/−4) isn't settled, and came out 1.33 eV above the valence-band top and 0.11 eV below the conduction-band bottom. It takes more than one electron at once (negative U), and there the charge −3 lies 0.87 eV higher.", "Counting from the valence-band top, the study from r²SCAN+rVV10's energies, in HSE06's gap of 1.41 eV on r²SCAN's structure, has (+4/+2) at 0.56 eV; (+2/0) at 0.57 eV; (0/−2) at 0.86 eV; (−2/−4) at 1.27 eV. Not all of that study's levels are settled.", "At a charge of +4, it has 5 Se at 2.55 Å and 1 Sb at 2.55 Å, and one Sb atom has moved 0.8 Å away from it. At a charge of 0, it has 2 Se at 2.41 Å and 2 Sb at 2.61 Å. At a charge of −2, it has 3 Se at 2.53 to 2.70 Å and 3 Sb at 2.59 to 2.72 Å. At a charge of −4, it has 3 Se at 2.53 to 2.75 Å and 3 Sb at 2.57 to 2.66 Å, and 2 Sb atoms have moved 1.0 to 1.2 Å off their sites.", "At a charge of +2 it can rearrange, but the best such structure that was found misses being stable by 0.04 eV where it comes nearest: it has 4 Se at 2.46 to 2.49 Å and 1 Sb at 2.62 Å, and one Sb atom has moved 1.6 Å away from it.", "The defect's own relaxation in HSE06 gained 0.05 eV at +4, 0.06 eV at +3, 0.06 eV at +2, 0.04 eV at +1, 0.06 eV at 0, 0.02 eV at −1, 0.07 eV at −2, 0.08 eV at −3 and 0.13 eV at −4.", "The following capture's numbers are only for information, and aren't settled, since one of its two states isn't counted as stable. At a charge of +4 the defect can capture an electron from the conduction-band bottom, which frees 0.83 eV. The atoms then move, by 6.1 amu^½ Å in mass-weighted distance, and give 0.34 eV to phonons, so the emission peaks at 0.49 eV. Of that relaxation, 0.03 eV is the correction for the cell's size, mostly for the ions' polarisation beyond it. The motion and its forces are only those within the cell. By the forces that set off that motion, the phonons' mean energy is 15 meV, and so the Huang–Rhys factor is 22. That makes the band 0.17 eV wide at half its height in the cold, and 0.32 eV at 300 K. The two states' parabolas cross 0.17 eV up, which is the classical barrier to capture without light. Any error in HSE06's gap passes into these energies. This capture is at the level (+4/+3), 0.62 eV above the valence-band top and 0.83 eV below the conduction-band bottom. That isn't among the levels above, since the state at a charge of +3 misses being stable by 0.05 eV where it comes nearest. In that state, with one unpaired electron and 66% of the atoms' spin on one Pt and two Se, it has 1 Sb at 2.52 Å and 5 Se at 2.53 to 2.86 Å, and one Sb atom has moved 0.8 Å away from it.", "At a charge of +2 and −4 at least one starting structure didn't settle, or moved atoms too far out for this cell, and is left out. Where Pt has a partly filled d or f shell, its levels are less sure, since its starting structures and spins come from semilocal functionals, and a hybrid too can misplace such a shell. At a charge of −4 the search's last stage found a form 0.4 eV lower in PBEsol. It isn't counted, since it moved atoms too far out for this cell, may have distorted the crystal as a whole, or didn't settle in r²SCAN+rVV10, so such a state isn't ruled out, and the energy and levels at that charge may be off by as much. That near the conduction-band bottom, and at so high a charge, (−2/−4) may not lie in the gap at all, given the error of the correction for the cell's size.", "No charge more positive than +4 was calculated, though it may reach one, so a level may be missing, and the formation energy too high."], "on DD-RSH-CAM": ["Our DFT code then relaxed the perfect cell and nine of the defect's structures in DD-RSH-CAM, on the same lattice but without dispersion forces. The perfect cell's atoms moved by up to 0.03 Å, which gained 0.07 eV, and the defect's structures were given the same moves beforehand. The valence-band top and the gap of 1.37 eV are DD-RSH-CAM's by our DFT code for the crystal's own cell, whose atoms were relaxed likewise, but on a k-mesh and with its symmetry kept. That widened the gap by 0.02 eV. DD-RSH-CAM's share of exact exchange falls from 100% at short range to 7% at long range, which is the inverse of the crystal's electronic permittivity, and is half way between at 0.4 Å.", "The study in r²SCAN has these doubts. At a charge of −4 a lower form was found that couldn't be counted, so its energy and levels aren't settled. The hybrid started only from its structures, so a level beside a charge of −4 isn't settled here either.", "At each structure's end our DFT code searched for a lower electronic state, with the net spin free. The atoms were held in that search, so it can miss a state that is lower only once they have moved. For the states that count it found none more than 0.03 eV lower.", "With r²SCAN+rVV10, VASP also relaxed the states that are stable or nearly so in a larger supercell, of 120 atoms whose images lie 16.7 Å apart, and corrected them likewise. That changed their energies by +0.45 eV at +4, +0.28 eV at +3, +0.19 eV at +2, 0.00 eV at +1, +0.05 eV at 0, −0.04 eV at −1, −0.04 eV at −2, +0.46 eV at −3 and +0.15 eV at −4. In that cell they and the perfect crystal were last relaxed with four k-points in place of one, which by itself changed their energies by up to 0.04 eV. DD-RSH-CAM wasn't run in that cell, and its energies at those charges are given the same changes. A still larger cell might move a level by up to as much again, either way. Any other charge takes the change of the nearest one that was repeated.", "As the Fermi level rises through the gap, the defect's charge seems to go from +4 to 0, then −2, then −4. (+4/0) lies 0.49 eV above the valence-band top and 0.88 eV below the conduction-band bottom. It takes more than one electron at once (negative U), and there the charge +3 lies 0.02 eV higher, +2 lies 0.04 eV higher and +1 lies 0.21 eV higher. (0/−2) lies 1.00 eV above the valence-band top and 0.37 eV below the conduction-band bottom. It takes more than one electron at once (negative U), and there the charge −1 lies 0.40 eV higher. (−2/−4) isn't settled, and came out 1.28 eV above the valence-band top and 0.09 eV below the conduction-band bottom. It takes more than one electron at once (negative U), and there the charge −3 lies 0.82 eV higher.", "Counting from the valence-band top, the study from r²SCAN+rVV10's energies, in HSE06's gap of 1.4 eV, has (+4/+2) at 0.56 eV; (+2/0) at 0.57 eV; (0/−2) at 0.86 eV; (−2/−4) at 1.27 eV. That puts (+4/+2) 0.85 eV, (+2/0) 0.84 eV, (0/−2) 0.55 eV and (−2/−4) 0.14 eV below HSE06's conduction-band bottom. Not all of that study's levels are settled.", "At a charge of +4, it has 5 Se at 2.56 Å and 1 Sb at 2.56 Å, and one Sb atom has moved 0.8 Å away from it. At a charge of 0, it has 2 Se at 2.41 Å and 2 Sb at 2.60 to 2.63 Å. At a charge of −2, it has 3 Se at 2.54 to 2.72 Å and 3 Sb at 2.60 to 2.73 Å. At a charge of −4, it has 3 Se at 2.54 to 2.80 Å and 3 Sb at 2.58 to 2.68 Å, and 2 Sb atoms have moved 0.9 to 1.2 Å off their sites.", "At a charge of +2 it can rearrange, but the best such structure that was found misses being stable by 0.04 eV where it comes nearest: it has 4 Se at 2.46 to 2.49 Å and 1 Sb at 2.63 Å, and one Sb atom has moved 1.6 Å away from it.", "The defect's own relaxation in DD-RSH-CAM gained 0.04 eV at +4, 0.04 eV at +3, 0.04 eV at +2, 0.03 eV at +1, 0.06 eV at 0, 0.01 eV at −1, 0.03 eV at −2, 0.05 eV at −3 and 0.06 eV at −4.", "The following capture's numbers are only for information, and aren't settled, since one of its two states isn't counted as stable. At a charge of −1 the defect can capture an electron from the conduction-band bottom, which frees 0.77 eV. The atoms then move, by 8.2 amu^½ Å in mass-weighted distance, and give 0.46 eV to phonons, so the emission peaks at 0.31 eV. Of that relaxation, 0.13 eV is the correction for the cell's size, mostly for the ions' polarisation beyond it. The motion and its forces are only those within the cell. By the forces that set off that motion, the phonons' mean energy is 11 meV, and so the Huang–Rhys factor is 40. That makes the band 0.17 eV wide at half its height in the cold, and 0.37 eV at 300 K. The two states' parabolas cross 0.05 eV up, which is the classical barrier to capture without light. Any error in DD-RSH-CAM's gap passes into these energies. This capture is at the level (−1/−2), 0.60 eV above the valence-band top and 0.77 eV below the conduction-band bottom. That isn't among the levels above, since the state at a charge of −1 misses being stable by 0.40 eV where it comes nearest. In that state, with one unpaired electron and 34% of the atoms' spin on one Pt and one Se, it has 3 Se at 2.44 to 2.72 Å and 2 Sb at 2.62 Å.", "At a charge of +2 and −4 at least one starting structure didn't settle, or moved atoms too far out for this cell, and is left out. Where Pt has a partly filled d or f shell, its levels are less sure, since its starting structures and spins come from semilocal functionals, and a hybrid too can misplace such a shell. At a charge of −4 the search's last stage found a form 0.4 eV lower in PBEsol. It isn't counted, since it moved atoms too far out for this cell, may have distorted the crystal as a whole, or didn't settle in r²SCAN+rVV10, so such a state isn't ruled out, and the energy and levels at that charge may be off by as much. That near the conduction-band bottom, and at so high a charge, (−2/−4) may not lie in the gap at all, given the error of the correction for the cell's size."]}, "run_times": ["HSE06 single point, with a search for lower states, in our DFT code, 2 runs (60 to 61 atoms): 959 to 1,031 s each on 8 vCPUs (Intel Xeon).", "HSE06 relaxation, with a search for lower states, in our DFT code, 10 runs (60 to 61 atoms): 459 to 2,457 s each on 8 vCPUs (AMD EPYC, Intel Xeon).", "HSE06 band edges of the host in our DFT code, 2 runs (20 atoms): 35 to 47 s each on 16 vCPUs (AMD EPYC).", "HSE06 relaxation of the host's own cell in our DFT code (20 atoms): 90 s on 8 vCPUs (AMD EPYC).", "DD-RSH-CAM single point, with a search for lower states, in our DFT code, 2 runs (60 to 61 atoms): 274 to 1,238 s each on 8 vCPUs (Intel Xeon).", "DD-RSH-CAM relaxation, with a search for lower states, in our DFT code, 11 runs (60 to 61 atoms): 589 to 3,188 s each on 8 vCPUs (AMD EPYC, Intel Xeon).", "DD-RSH-CAM band edges of the host in our DFT code, 2 runs (20 atoms): 53 to 59 s each on 16 vCPUs (AMD EPYC).", "DD-RSH-CAM relaxation of the host's own cell in our DFT code (20 atoms): 147 s on 8 vCPUs (AMD EPYC).", "HSE06 single point of a reference in our DFT code (1 atoms): 9 s on 8 vCPUs (AMD EPYC).", "r²SCAN+rVV10 single point, with a search for lower states, in our DFT code, 6 runs (60 to 61 atoms): 73 to 266 s each on 8 vCPUs (AMD EPYC, Intel Xeon).", "r²SCAN+rVV10 single point of a reference in our DFT code (1 atoms): 4 s on 8 vCPUs (AMD EPYC).", "G₀W₀ of the host in our DFT code (20 atoms): 64 s on 16 vCPUs (AMD EPYC).", "G₀W₀ of a doped supercell in our DFT code, 4 runs (61 atoms): 124 to 190 s each on 16 vCPUs (AMD EPYC)."]}